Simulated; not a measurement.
{"formula": "AgPbUS4", "space_group": "Imma", "property": "refractive index and optical absorption", "method": {"name": "r²SCAN+rVV10 by independent particles, moved to HSE06's gap, without excitons, local fields, phonons or spin–orbit coupling", "program": "dft", "known_error": "We have no test on magnets, and in our tests on 54 other crystals with direct gaps over 1.2 eV, it missed the refractive index measured below the gap by 3% on average."}, "notes": ["Spin–orbit coupling, which is left out, splits a partly filled f shell, and may change the gap and this spectrum markedly.", "The onsets share the error of HSE06's gap. We have no test on such magnets, and in our tests on four magnetic dioxides of actinides HSE06 missed the measured gap by 0.3 eV on average.", "The remaining notes are on the crystal's structure and ground state.", "A partly filled 5f shell has several states in r²SCAN, and a calculation can end in one that is up to 0.1 eV per atom above the lowest, with another gap and another ranking of the magnetic orders.", "The ground state's moments on uranium are the spins alone, without the orbital moments that spin–orbit coupling brings. The real moments on uranium, and their order, may be quite different, or they may vanish.", "r²SCAN puts the filled 5f levels of uranium too high and the empty ones too low, so the real gap may be much wider than r²SCAN's.", "The ground state's band edges weren't searched for again with spin–orbit coupling, so its gap with that may be too wide. The ground state's two gaps alone don't show whether spin–orbit coupling has inverted the bands.", "With spin–orbit coupling a gap in r²SCAN+rVV10 is usually too narrow, unless the bands are inverted, so it needn't be nearer the real one than the gap without.", "r²SCAN+rVV10 can choose the wrong magnetic order, or give one to a crystal that really has none."], "caution": "Some of these results are doubtful; see the notes after them.", "structure": {"cell": {"a": 8.341, "b": 9.083, "c": 8.908}, "sites": [["Ag", "4a", 0, 0, 0], ["Pb", "4e", 0, 0.25, 0.6858], ["U", "4c", 0.25, 0.25, 0.25], ["S", "8h", 0, 0.067, 0.288], ["S", "8i", 0.2056, 0.25, 0.9659]], "relaxed_in": "r²SCAN+rVV10", "starting_structure": "a calculated one from the Alexandria database"}, "values": {"refractive_index_at_long_wavelengths": 3.11, "electronic_permittivity": 9.68, "refractive_index_at_589_nm": 3.62, "refractive_index_at_589_nm_by_polarisation": {"along a": 3.38, "along b": 3.56, "along c": 3.9}, "birefringence_at_long_wavelengths": 0.289, "birefringence_at_589_nm": 0.516, "abbe_number": null, "onset_of_direct_absorption_at_1_per_μm_eV": 1.27, "onset_above_band_gap_eV": 0.1, "onset_of_direct_absorption_at_10_per_μm_eV": 1.84, "direct_absorption_at_589_nm_per_μm": 19, "efficiency_of_an_ideal_solar_cell_0.5_μm_thick_by_direct_absorption_percent": 29.9}, "ground_state": {"method": "r²SCAN+rVV10", "program": "dft", "energy_above_hull_meV_per_atom": 60, "magnetic_order": "antiferromagnetic"}, "notes_on_the_results": {"notes": ["Every transition is moved up by 0.79 eV, which makes the least direct gap 1.20 eV, as in HSE06. The band gap in HSE06 is 1.18 eV, and without phonons nothing is absorbed between the two.", "The transition across r²SCAN+rVV10's least direct gap is forbidden or nearly so: its Kane energy 2|p|²/m is under 0.01 eV. The first transition at that point whose mean Kane energy is 1 eV or more lies 2.17 eV higher.", "Some polarisation reaches 1 per μm at 1.25 eV, and at 1.38 eV all of them do, a spread of 0.12 eV. By axis, it is first reached at 1.38 eV along a, 1.35 eV along b and 1.25 eV along c.", "Up to 8 eV, the mean ε₂, smoothed by 0.1 eV, has peaks of 2.6 at 1.4 eV, 7.6 at 2.3 eV and 9.7 at 5.3 eV.", "Light of 589 nm lies above the direct gap, so the index there is the real part of a complex one, which we haven't tested and which can change fast with the wavelength. The mean index doesn't rise from 656 nm to 486, where it is 3.68 and 3.10, so it has no Abbe number.", "Sunlight (AM1.5G) offers 41.1 mA/cm² above the band gap of 1.18 eV, of which a film 500 nm thick on a mirror, with no reflection at its front, absorbs 36.8. With only the radiative loss of a perfect absorber with that gap, a film's efficiency would be 29.9%. That is as uncertain as the absorption near the edge.", "The shift exceeds the gap that it corrects, so the strength of the absorption near the edge is uncertain. Where that absorption is strong, the index is uncertain too, even at long wavelengths. In a magnet one shift for all transitions is crude, and those within an ion's own shell, which colour many such crystals, are missing. With Pb and uranium, spin–orbit coupling could lower the edge by anything from almost nothing to about 1.2 eV, and no value from this spectrum is corrected for that. If p, d or f levels of Pb and uranium form a band edge, spin–orbit coupling mixes them, which can brighten a weak or forbidden transition, though not one that parity forbids, and can shrink the spread between polarisations. r²SCAN+rVV10 misplaces the f levels of uranium, so the transitions from or to them are unreliable."]}, "run_times": {"this_property": ["HSE06 single point with band energies, 2 runs (28 atoms, 16 k-points, bands at 3 k-points, spin-polarised): 18 to 27 min each on 32 vCPUs (Intel Xeon).", "PBEsol+U single point, with its SCF unconverged (28 atoms, 4 k-points, spin-polarised): 37 s on 4 vCPUs (AMD EPYC).", "PBEsol+U single point, 4 runs (28 atoms, 4 k-points, spin-polarised): 8 s to 4.1 min each on 4 vCPUs (AMD EPYC), summing to 5.6 min.", "PBEsol+U single point (28 atoms, 4 k-points, spin-polarised): 2.5 min on 16 vCPUs (Intel Xeon).", "PBEsol+U search for the lowest filling of the orbitals (28 atoms, 4 k-points, spin-polarised, light settings): 1.7 min on 4 vCPUs (AMD EPYC).", "r²SCAN+rVV10 single point with independent-particle optics, 2 runs (28 atoms, 128 k-points, spin-polarised): 2.1 min (1 k-point for the optics, 83 empty bands) and 3.2 h (172 empty bands, k·p interpolation between the k-points) on 16 vCPUs (Intel Xeon).", "Together these used 77 vCPU-hours."]}}